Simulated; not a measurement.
{"formula": "CuPt2Se4", "space_group": "P2/m", "property": "plasma frequency and Fermi velocity", "method": {"name": "r²SCAN", "program": "The DFT code and BoltzTraP2 26.3.1", "known_error": "In our tests on 28 metals, its plasma frequencies missed the measured ones by 13% in the median and were mostly too high, most of all in the magnets Fe and FeSn, at 1.7 and 2.6 times the measured."}, "notes": ["BoltzTraP2 interpolated the bands from 545 irreducible k-points. The sums over the Fermi surface are at 300 K, without spin–orbit coupling. The plasma frequency is Drude's, unscreened. All electrons are taken to have one mean free path λ, which isn't calculated. Correlations that make electrons heavier are left out.", "The remaining notes are on the crystal's structure and ground state.", "r²SCAN puts Cu's and Ag's filled d levels too high, so such a compound's gap is typically 0.6 to 1.1 eV too narrow, and can close."], "caution": "Some of these results are doubtful; see the notes after them.", "structure": {"cell": {"a": 6.536, "b": 7.304, "c": 6.69, "beta": 114.75}, "sites": [["Cu", "2m", 0.1595, 0, 0.3608], ["Pt", "1b", 0, 0.5, 0], ["Pt", "1h", 0.5, 0.5, 0.5], ["Pt", "2j", 0.5, 0.2497, 0], ["Se", "2m", 0.2484, 0, 0.7555], ["Se", "2n", 0.2408, 0.5, 0.7782], ["Se", "4o", 0.2806, 0.2679, 0.2309]], "relaxed_in": "r²SCAN", "starting_structure": "a calculated one, made by putting other elements into a structure from the Materials Project or the Crystallography Open Database and relaxing it with the learned potential PET-OMat"}, "values": {"plasma_frequency_eV": 0.38, "rms_fermi_velocity_1e5_m_per_s": 2.24, "resistivity_times_mean_free_path_1e-16_ohm_m2": 848, "lowest_plasma_frequency_eV": 0.33, "highest_plasma_frequency_eV": 0.41, "resistivity_times_mean_free_path_along_best_axis_1e-16_ohm_m2": 665, "resistivity_times_mean_free_path_along_worst_axis_1e-16_ohm_m2": null}, "ground_state": {"method": "r²SCAN", "program": "dft", "energy_above_hull_meV_per_atom": 15, "magnetic_order": "none"}, "notes_on_the_results": {"notes": ["The plasma frequency is 0.41 eV at 8° from [10−1], 0.39 at 7° from [101] and 0.33 along b, with a root mean square of 0.38. On their own k-mesh, these sums have 0.022 states per eV and atom at the Fermi level.", "The resistivity times λ is 665 × 10⁻¹⁶ Ω m² along [10−1], 896 along [101] and 1100 along b, with a harmonic mean of 848. A product of over 999 isn't given as a value, since it is only rough, and the k-mesh's noise can make it far too low.", "In this method it has few carriers, whose number rests on a slight overlap of the bands, so these figures are only rough."]}, "run_times": {"this_property": ["r²SCAN single point with band energies, 5 runs (14 atoms, 180 k-points): from 18 s (bands at 87 k-points) to 40 s (bands at 219 k-points) on 16 vCPUs, summing to 2.2 min.", "BoltzTraP2, band interpolation and Boltzmann transport, 3 runs (14 atoms, 5 bands): from 2 s (87 irreducible k-points) to 2 s (545 irreducible k-points) on 4 vCPUs (AMD EPYC), summing to 6 s.", "Together these used 36 vCPU-minutes."]}}